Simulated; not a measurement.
{"formula": "La2Pd3CuSn4", "space_group": "P-4m2", "property": "relaxed structure and formation energy", "method": {"name": "r²SCAN", "program": "dft", "known_error": "On alloys and other crystals with few anions or none in our tests, it missed measured formation enthalpies by 0.05 eV per atom and volumes by 1.5% on average. Its competing phases and elements may have used any of our builds. Put on one zero, their energies agreed within 0.13 meV per atom in nine of ten, but about one magnetic run in fifty ended in another state."}, "notes": ["A learned potential took the relaxation's first steps, and DFT finished it. No distortion of lower symmetry was looked for, except any that an order of spins or orbitals brings, so the crystal may be unstable against one.", "The values with spin–orbit coupling rest on a further run, with no atom moved. All the others leave it out.", "The hull is built from a list of measured and predicted phases of these elements, in the same method. Most of those were relaxed by a learned potential and then loosely by DFT, which in a few left the potential's cell as it was.", "In our tests the cohesive energies of 22 transition metals missed by 0.4 eV per atom on average, and a compound carries its elements' errors in proportion.", "The states at the Fermi level are averaged over about 0.1 eV.", "A label such as Pd1 counts that element's sites, in the structure's order.", "The formation energy is relative to double hcp La, fcc Pd (ferromagnetic in r²SCAN, unlike the real metal; the moments lower that metal by about 10 meV per Pd atom), fcc Cu and grey Sn.", "Our list of phases has no other structure of this formula, so none was compared.", "r²SCAN puts grey tin, the reference for Sn, about 0.1 eV per atom too far below white tin, the metal (against the real difference in Mehl et al., arXiv:2010.07168). So a metal's formation energy can be about 0.1 eV too high for each Sn atom, as our fit to measured intermetallics also finds, with a wide scatter. That changes its energy above the hull only where elemental Sn is a competing phase."], "values": {"formation_energy_eV_per_atom": -0.774, "energy_above_hull_meV_per_atom": 4, "cohesive_energy_eV_per_atom": 4.48, "band_gap_eV": 0.0, "states_at_fermi_level_per_eV_per_atom": 0.44, "unenhanced_sommerfeld_coefficient_mJ_per_K2_per_mol_of_atoms": 1.04, "density_g_per_cm3": 8.39, "volume_Å3_per_atom": 22.46, "magnetic_order": "none", "formation_energy_with_spin_orbit_eV_per_atom": -0.772, "band_gap_with_spin_orbit_eV": 0.0, "states_at_fermi_level_with_spin_orbit_per_eV_per_atom": 0.44, "dimensions_of_bonding": 3, "is_polar": false, "nearest_neighbours_Å": {"Pd–Sn": 2.63, "Cu–Sn": 2.65, "La–Sn": 3.45}, "neighbours": {"La": "8 Sn (4 at 3.45 and 4 at 3.62 Å), 6 Pd (2 at 3.45 and 4 at 3.51 Å) and 2 Cu at 3.45 Å [1 more Sn at 3.96 Å]", "Pd1": "4 Sn at 2.65 Å, 4 Cu at 3.22 Å and 4 La at 3.45 Å", "Pd2": "5 Sn (1 at 2.63 and 4 at 2.69 Å) and 4 La at 3.51 Å", "Cu": "4 Sn at 2.65 Å, 4 Pd at 3.22 Å and 4 La at 3.45 Å", "Sn1 and Sn2": "4 Pd at 2.69 Å, 4 Sn at 3.22 Å and 4 La at 3.62 Å [distorted cuboctahedron]", "Sn3": "3 Pd (1 at 2.63 and 2 at 2.65 Å), 2 Cu at 2.65 Å and 4 La at 3.45 Å [1 more La at 3.96 Å]"}, "lowest_mixture_of_other_formulas": [{"formula": "La3Pd4Sn6", "space_group": "Pnma", "share_of_atoms": 0.65, "formation_energy_eV_per_atom": -0.867, "structure_is_from": "the Materials Project"}, {"formula": "LaPd2Sn2", "space_group": "P4/nmm", "share_of_atoms": 0.25, "formation_energy_eV_per_atom": -0.861, "structure_is_by_analogy": true}, {"formula": "Cu", "share_of_atoms": 0.1}], "energy_above_that_mixture_meV_per_atom": 4}, "structure": {"cell": {"a": 4.553, "c": 10.838}, "sites": [["La", "2g", 0, 0.5, 0.2397], ["Pd", "1a", 0, 0, 0], ["Pd", "2g", 0, 0.5, 0.6319], ["Cu", "1b", 0.5, 0.5, 0], ["Sn", "1c", 0.5, 0.5, 0.5], ["Sn", "1d", 0, 0, 0.5], ["Sn", "2g", 0, 0.5, 0.8745]], "relaxed_in": "r²SCAN", "before_relaxation": {"source": "a calculated one from the Alexandria database", "space_group": "P-4m2", "cell": {"a": 4.599, "c": 10.863}, "sites": [["La", "2g", 0, 0.5, 0.2385], ["Pd", "1a", 0, 0, 0], ["Pd", "2g", 0, 0.5, 0.6319], ["Cu", "1b", 0.5, 0.5, 0], ["Sn", "1c", 0.5, 0.5, 0.5], ["Sn", "1d", 0, 0, 0.5], ["Sn", "2g", 0, 0.5, 0.8743]]}}, "notes_on_the_results": {"notes": ["No lower state came from starting with parallel or opposed spins."]}, "run_times": {"relaxation_and_ground_state": ["The learned potential PET-MAD, first guess at the structure, which DFT may not use (10 atoms): 12 s on 4 vCPUs (AMD EPYC).", "r²SCAN single point, 9 runs: from 16 s (10 atoms, 75 k-points, spin-polarised) to 43 s (20 atoms, 72 k-points, spin-polarised, light settings) on 4 vCPUs (AMD EPYC), summing to 4.0 min.", "r²SCAN single point, 2 runs (20 atoms, 72 k-points, spin-polarised, light settings): 22 to 23 s each on 16 vCPUs (AMD EPYC).", "r²SCAN relaxation (10 atoms, 192 k-points, 6 steps): 18 s on 16 vCPUs (AMD EPYC).", "r²SCAN single point with band energies (10 atoms, 196 k-points, bands at 121 k-points): 15 s on 16 vCPUs (AMD EPYC).", "r²SCAN single point with density of states (10 atoms, 147 k-points, 1,176-point k-mesh for the density of states): 17 s on 16 vCPUs (AMD EPYC).", "r²SCAN+SOC single point with density of states (10 atoms, 147 k-points, 1,176-point k-mesh for the density of states): 41 s on 16 vCPUs (AMD EPYC).", "Together these used 53 vCPU-minutes."]}}